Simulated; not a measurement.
{"formula": "AgHg2AlTe4", "space_group": "I-42m", "property": "phonon spectrum", "method": {"name": "harmonic phonons by finite displacements in r²SCAN+rVV10", "program": "The DFT code for the forces and phonopy 4.13 for the interpolation, with our own scripts for the force constants and sums", "known_error": "In our tests of r²SCAN on insulators without moments, the highest optical frequency at Γ, without any longitudinal shift, was typically 1.3% from the measured one (91 crystals) and the entropy at 298 K 1.2% (62), with nine in ten within about 6 and 4%, but one soft polar mode was 30% too low."}, "notes": ["The force constants are from frozen waves at 4 distinct wavevectors, on a superlattice that is at least 12 Å across.", "The LO–TO splitting is from Born charges and ε∞ found by perturbation theory with r²SCAN.", "The optical frequencies at Γ are without the shift of the longitudinal modes.", "The sums over the modes are given whether or not the crystal survives to each temperature, and leave out anharmonicity and thermal expansion.", "An instability between the calculated wavevectors could be missed, as could a weak one to a uniform strain.", "The Debye temperature is that of a Debye spectrum with the same mean frequency, and can lie far from the usual one, which rests on the sound waves.", "The dispersion's lines are in the reciprocal axes of the conventional cell, and run from Γ up to the wave that doubles the primitive cell. A point with * is interpolated, which is least sure for the lowest branches, and can make a real mode imaginary. At ζ = 0 the longitudinal modes have their shift for that direction.", "Wavevectors q are in the reciprocal axes of the conventional cell.", "The values leave out spin–orbit coupling.", "The remaining notes are on the crystal's structure and ground state.", "The ground state's two gaps alone don't show whether spin–orbit coupling has inverted the bands.", "r²SCAN+rVV10 puts Cu's and Ag's filled d levels too high, so such a compound's gap is typically 0.6 to 1.1 eV too narrow, and can close.", "With spin–orbit coupling a gap in r²SCAN+rVV10 is usually too narrow, unless the bands are inverted, so it needn't be nearer the real one than the gap without."], "values": {"has_imaginary_modes": false, "highest_frequency_cm-1": 315, "optical_frequencies_at_gamma_cm-1": [20, 20, 24, 41, 41, 54, 100, 100, 104, 122, 124, 129, 129, 130, 137, 137, 141, 149, 291, 301, 301], "highest_longitudinal_frequency_at_gamma_cm-1": 309, "frequencies_at_zone_boundary_cm-1": {"q = (0, 0, 1)": [12, 20, 20, 23, 23, 42, 42, 44, 63, 90, 108, 108, 126, 126, 129, 132, 134, 135, 135, 136, 145, 303, 308, 308], "q = (1/2, 1/2, 0)": [18, 20, 22, 27, 28, 37, 41, 44, 80, 96, 102, 103, 120, 127, 127, 127, 128, 132, 139, 145, 147, 295, 304, 315], "q = (1/2, 0, 1/2)": [24, 25, 27, 27, 31, 38, 49, 55, 75, 85, 100, 101, 120, 123, 127, 127, 134, 138, 143, 144, 145, 287, 308, 308]}, "dispersion_cm-1": {"(ζ, 0, 0)": {"ζ = 0": [0, 0, 0, 20, 22, 24, 41, 44, 53, 100, 104, 106, 122, 124, 129, 130, 136, 137, 137, 141, 149, 291, 301, 309], "ζ = 1/4*": [18, 21, 22, 25, 27, 34, 44, 46, 54, 99, 100, 104, 122, 122, 126, 129, 135, 139, 140, 142, 148, 288, 304, 309], "ζ = 1/2*": [24, 24, 27, 29, 30, 37, 48, 56, 72, 87, 99, 104, 120, 123, 124, 131, 132, 139, 140, 144, 145, 287, 308, 308], "ζ = 3/4*": [19, 25, 26, 27, 27, 39, 44, 51, 68, 92, 100, 106, 123, 125, 128, 129, 135, 135, 137, 141, 145, 296, 308, 308], "ζ = 1": [12, 20, 20, 23, 23, 42, 42, 44, 63, 90, 108, 108, 126, 126, 129, 132, 134, 135, 135, 136, 145, 303, 308, 308]}, "(ζ, ζ, 0)": {"ζ = 0": [0, 0, 0, 20, 22, 24, 41, 44, 53, 100, 104, 106, 122, 124, 129, 130, 136, 137, 137, 141, 149, 291, 301, 309], "ζ = 1/8*": [12, 16, 21, 23, 25, 29, 40, 46, 54, 101, 102, 104, 122, 123, 128, 128, 135, 138, 139, 142, 148, 290, 303, 309], "ζ = 1/4*": [18, 21, 23, 27, 31, 38, 38, 53, 60, 94, 101, 105, 122, 122, 126, 127, 132, 138, 143, 144, 145, 289, 307, 308], "ζ = 3/8*": [19, 20, 22, 27, 32, 37, 39, 48, 75, 94, 101, 104, 121, 123, 126, 129, 129, 134, 141, 145, 146, 292, 305, 313], "ζ = 1/2": [18, 20, 22, 27, 28, 37, 41, 44, 80, 96, 102, 103, 120, 127, 127, 127, 128, 132, 139, 145, 147, 295, 304, 315]}, "(0, 0, ζ)": {"ζ = 0": [0, 0, 0, 20, 20, 24, 41, 41, 54, 100, 100, 114, 122, 124, 129, 129, 133, 137, 137, 141, 149, 301, 301, 303], "ζ = 1/4*": [10, 10, 19, 21, 21, 23, 41, 41, 53, 101, 101, 111, 123, 125, 129, 129, 133, 136, 136, 142, 148, 302, 302, 303], "ζ = 1/2*": [16, 16, 19, 23, 23, 37, 40, 40, 52, 104, 104, 104, 125, 127, 128, 128, 133, 136, 136, 143, 145, 303, 304, 304], "ζ = 3/4*": [14, 19, 19, 23, 23, 41, 41, 44, 57, 96, 106, 106, 127, 127, 128, 129, 132, 135, 135, 140, 144, 303, 307, 307], "ζ = 1": [12, 20, 20, 23, 23, 42, 42, 44, 63, 90, 108, 108, 126, 126, 129, 132, 134, 135, 135, 136, 145, 303, 308, 308]}}, "density_of_states": {"bin_width_cm-1": 20, "percent_of_modes": [3, 23, 9, 3, 5, 7, 27, 11, 0, 0, 0, 0, 0, 0, 4, 8]}, "mean_frequency_cm-1": 114, "mean_frequency_by_element_cm-1": {"Ag": 78, "Hg": 59, "Al": 275, "Te": 109}, "debye_temperature_of_the_mean_frequency_K": 218, "widest_gap_cm-1": 138, "branch_groups": [{"branches": 21, "range_cm-1": [0, 149], "kinetic_energy_percent": {"Te": 56, "Hg": 29, "Ag": 14}}, {"branches": 3, "range_cm-1": [287, 315], "kinetic_energy_percent": {"Al": 88, "Te": 11}}], "zero_point_energy_meV_per_atom": 21.1, "vibrational_free_energy_meV_per_atom": {"50 K": 18, "100 K": 9, "200 K": -24, "298 K": -68, "600 K": -248, "1000 K": -546}, "vibrational_entropy_J_per_K_mol_atoms": {"50 K": 12.1, "100 K": 23.6, "200 K": 38.5, "298 K": 47.9, "600 K": 65.0, "1000 K": 77.7}, "isochoric_heat_capacity_J_per_K_mol_atoms": {"50 K": 13.3, "100 K": 19.5, "200 K": 23.1, "298 K": 24.0, "600 K": 24.7, "1000 K": 24.9}, "isochoric_specific_heat_at_298_K_J_per_g_K": 0.184, "mean_on_site_force_constant_N_per_m": {"Ag": 51, "Hg": 63, "Al": 130, "Te": 111}, "rms_displacement_along_one_axis_at_298_K_Å": {"Ag": 0.185, "Hg": 0.192, "Al": 0.127, "Te": 0.14}, "rms_displacement_along_one_axis_at_0_K_Å": {"Ag": 0.054, "Hg": 0.048, "Al": 0.056, "Te": 0.043}, "rms_displacement_by_axis_at_298_K_Å": {"Ag": {"c": 0.181, "perpendicular to c": 0.186}, "Hg": {"c": 0.195, "perpendicular to c": 0.191}, "Al": {"c": 0.122, "perpendicular to c": 0.129}, "Te": {"c": 0.14, "perpendicular to c": 0.14}}}, "structure": {"cell": {"a": 6.433, "c": 12.531}, "sites": [["Ag", "2a", 0, 0, 0], ["Hg", "4d", 0, 0.5, 0.25], ["Al", "2b", 0, 0, 0.5], ["Te", "8i", 0.2401, 0.2401, 0.3834]], "relaxed_in": "r²SCAN+rVV10", "starting_structure": "a calculated one from the Alexandria database"}, "ground_state": {"method": "r²SCAN+rVV10", "program": "dft", "energy_above_hull_meV_per_atom": 2, "magnetic_order": "none"}, "notes_on_the_results": {"notes": ["The zone's boundary is listed only where a wave doubles the cell. The softest mode there has 77% of its kinetic energy on Hg and 23% on Te. Hg moves furthest."]}, "run_times": {"this_property": ["r²SCAN+rVV10 single point (8 atoms, 256 k-points): 25 s on 4 vCPUs (AMD EPYC).", "r²SCAN+rVV10 single point, 34 runs: from 17 s (8 atoms, 256 k-points) to 49 s (16 atoms, 128 k-points) on 16 vCPUs (AMD EPYC), summing to 19 min.", "r²SCAN DFPT permittivity and Born charges with their ground state (8 atoms, 147 k-points, further k-points of its own for the field's response): 45 s on 16 vCPUs (AMD EPYC).", "phonopy, phonon spectrum and thermal properties from given force constants (8 atoms): 2 s on 4 vCPUs (AMD EPYC).", "phonopy, phonon density of states from given force constants (8 atoms): 2 s on 4 vCPUs (AMD EPYC).", "phonopy, phonon dispersion from given force constants (8 atoms): 2 s on 4 vCPUs (AMD EPYC).", "Together these used 5.4 vCPU-hours."]}}